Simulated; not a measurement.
{"formula": "Cs2Hg3Se4", "space_group": "Ibam", "property": "orbital make-up of the electronic states", "method": {"name": "r²SCAN+rVV10, with Löwdin's projections of the states", "program": "our DFT code", "known_error": "In our tests on 61 crystals, our DFT code and VASP agreed within 0.05 eV on a centre and 1 point on a share nine times in ten, but another choice of orbitals often changes a share by 10 to 60% of itself, and typically moves a centre by 0.1 eV, or by 0.3 for an early metal's d and 0.7 for a metal's p."}, "notes": ["Our DFT code projects the states on free atoms' orbitals, made orthogonal by Löwdin's method, and our own script averages over energy, so counts and shares are approximate.", "A shell's centre is the mean energy of the middle 80% of its filled states, over all its element's atoms, and its marks are the means around their 10% and 90% points. Its count includes its share of the bonds, so a formally empty shell has one too.", "Energies are from the valence-band top, and states are counted down to −17 eV. A shell may have gaps between its marks, so its centre is a mean and needn't be a level. Weight in a distant band can pull a mark far out, and the centre too.", "The shares of the highest filled and the lowest empty state are means over any states that are degenerate with them. Those within 0.3 eV can differ, since a flatter band nearby can outweigh that state.", "The empty d shell of Cs isn't projected on, so the other atoms' shares take in part of that weight.", "These states are calculated without spin–orbit coupling, which would split Cs 5p, Hg 5d and Se 4p.", "The remaining notes are on the crystal's structure and ground state.", "The gap in r²SCAN+rVV10 is typically 20 to 30% too narrow, by our tests."], "caution": "Some of these results are doubtful; see the notes after them.", "values": {"filled_shells": {"Cs 5p": {"electrons_per_atom": 6.0, "centre_eV": -8.14, "lower_mark_eV": -8.4, "upper_mark_eV": -7.7}, "Hg 5d": {"electrons_per_atom": 9.9, "centre_eV": -6.28, "lower_mark_eV": -6.8, "upper_mark_eV": -5.6}, "Se 4p": {"electrons_per_atom": 5.0, "centre_eV": -1.59, "lower_mark_eV": -4.9, "upper_mark_eV": -0.2}}, "shares_within_0.3_eV_of_the_valence_band_top_percent": {"Se 4p": 91, "Hg 5d": 6, "the rest": 4}, "shares_within_0.3_eV_of_the_conduction_band_bottom_percent": {"Se 4p": 29, "Hg 5d": 3, "the rest": 68}, "shares_of_the_highest_filled_state_percent": {"Se 4p": 92, "Hg 5d": 5, "the rest": 3}, "shares_of_the_lowest_empty_state_percent": {"Se 4p": 24, "Hg 5d": 3, "the rest": 73}}, "structure": {"cell": {"a": 6.456, "b": 12.11, "c": 14.77}, "sites": [["Cs", "8j", 0.2326, 0.3811, 0], ["Hg", "4a", 0, 0, 0.25], ["Hg", "8g", 0, 0.3366, 0.25], ["Se", "16k", 0.2184, 0.133, 0.1385]], "relaxed_in": "r²SCAN+rVV10", "starting_structure": "a calculated one from the Materials Project"}, "ground_state": {"method": "r²SCAN+rVV10", "program": "our DFT code", "energy_above_hull_meV_per_atom": 0, "magnetic_order": "none"}, "notes_on_the_results": {"notes": ["The highest energy at which Cs 5p holds most of the states is −7.80 eV, and the next band begins 0.80 eV above that.", "The rest of the states lies in shells that aren't named, such as most elements' outer s, or in no orbital, as between the atoms. At the conduction-band bottom it is so large that the named shells are a poor description. Most metals' empty p shells aren't projected on, so their neighbours' counts and shares take in part of that weight."]}, "run_times": {"this_property": ["Our DFT code, r²SCAN+rVV10 single point with density of states (18 atoms, 5×5×5 k-mesh, 10×10×10 k-mesh for the density of states): 91 s on 16 vCPUs (AMD EPYC)."]}}